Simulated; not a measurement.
{"formula": "C12H15Cl3", "space_group": "P-1", "property": "Bader charges", "method": {"name": "r²SCAN+rVV10, with Bader's analysis of the density", "program": "our DFT code", "known_error": "In our tests on over 100 crystals, our DFT code's and VASP's mean charges of an element differed by 0.01 e in the median, and by about 0.3 e at most, in perchlorates, where our DFT code's match a calculation with all the electrons."}, "notes": ["Sites are numbered by element in the order of the structure's list, and are given only where an element's atoms differ by 0.05 e or more.", "A Bader charge is not an oxidation state: in a salt it's usually smaller, and in an alloy it also counts how the atoms share the space.", "Our own script averages the atoms' charges, and gives any maximum of the density on a bond between two like atoms of a non-metal or metalloid to those atoms.", "The remaining notes are on the crystal's structure and ground state.", "In a crystal of molecules, the gap in r²SCAN+rVV10 was typically 35 to 45% narrower than by G₀W₀ in our tests."], "structure": {"cell": {"a": 9.122, "b": 9.197, "c": 9.123, "alpha": 118.93, "beta": 107.6, "gamma": 102.07}, "sites": [["C", "2i", 0.0436, 0.3054, 0.3965], ["C", "2i", 0.0583, 0.8175, 0.407], ["C", "2i", 0.0988, 0.3585, 0.2834], ["C", "2i", 0.1109, 0.8859, 0.3043], ["C", "2i", 0.1119, 0.304, 0.6759], ["C", "2i", 0.1273, 0.806, 0.6777], ["C", "2i", 0.1615, 0.3664, 0.5775], ["C", "2i", 0.1801, 0.8681, 0.5807], ["C", "2i", 0.2367, 0.3617, 0.8664], ["C", "2i", 0.2552, 0.8594, 0.8625], ["C", "2i", 0.3401, 0.4977, 0.6628], ["C", "2i", 0.3655, 0.9815, 0.6613], ["H", "2i", 0.0058, 0.8751, 0.1976], ["H", "2i", 0.021, 0.2513, 0.1315], ["H", "2i", 0.0887, 0.4848, 0.3102], ["H", "2i", 0.1851, 0.4013, 0.9661], ["H", "2i", 0.2088, 0.0259, 0.3974], ["H", "2i", 0.2179, 0.763, 0.895], ["H", "2i", 0.23, 0.3809, 0.3165], ["H", "2i", 0.2668, 0.2487, 0.8546], ["H", "2i", 0.3562, 0.477, 0.9316], ["H", "2i", 0.3524, 0.5737, 0.6025], ["H", "2i", 0.3807, 0.8814, 0.8726], ["H", "2i", 0.3889, 0.0525, 0.5985], ["H", "2i", 0.4002, 0.5946, 0.8162], ["H", "2i", 0.4256, 0.0853, 0.8146], ["H", "2i", 0.4345, 0.8951, 0.6379], ["Cl", "2i", 0.2042, 0.7462, 0.1761], ["Cl", "2i", 0.2833, 0.078, 0.0607], ["Cl", "2i", 0.4773, 0.3795, 0.6213]], "relaxed_in": "r²SCAN+rVV10", "starting_structure": "a measured one from the Crystallography Open Database"}, "values": {"mean_charges_e": {"C": 0.01, "H": 0.05, "Cl": -0.31}, "charges_of_unlike_sites_e": {"C1": -0.01, "C2": 0.0, "C3": -0.03, "C4": 0.09, "C5": -0.02, "C6": 0.0, "C7": -0.01, "C8": -0.02, "C9": -0.03, "C10": 0.08, "C11": 0.09, "C12": -0.03, "H1": 0.08, "H2": 0.04, "H3": 0.05, "H4": 0.05, "H5": 0.09, "H6": 0.09, "H7": 0.04, "H8": 0.04, "H9": 0.02, "H10": 0.08, "H11": 0.07, "H12": 0.05, "H13": 0.06, "H14": 0.01, "H15": 0.05}, "mean_basin_volumes_Å3": {"C": 9.2, "H": 6.0, "Cl": 29.8}}, "ground_state": {"method": "r²SCAN+rVV10", "program": "our DFT code", "energy_above_hull_meV_per_atom": 95, "magnetic_order": "none"}, "notes_on_the_results": {"notes": ["The remaining notes are on the crystal's structure and ground state.", "Its volume ends 5% smaller than in the measured structure from which it began. The calculation leaves out thermal and zero-point expansion."]}, "run_times": {"this_property": ["Our DFT code, r²SCAN+rVV10 single point with Bader charges (60 atoms, 4×4×4 k-mesh): 56 s on 16 vCPUs (Intel Xeon)."]}}